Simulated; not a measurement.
{"formula": "PdS2", "space_group": "Pbca", "property": "the gap in a hybrid made for molecules, with unscreened exchange at long range", "method": {"name": "a long-range corrected hybrid, starting from the crystal as relaxed in r²SCAN", "program": "dft", "settings": {"hybrid": "CAM-B3LYP"}, "run_in": "CAM-B3LYP", "as_run": ["The DFT code calculated the crystal as relaxed in r²SCAN, with no atom moved, in CAM-B3LYP, which has 19% exact exchange at short range and 65% at long range, with parameters fitted to molecules."], "in_general": "CAM-B3LYP (Yanai et al., 2004) and LC-ωPBE (Vydrov and Scuseria, 2006) lack a crystal's screening. Spin–orbit coupling and zero-point motion are left out. Allowing for those, in our tests CAM-B3LYP's gaps were 1 to 3 eV too wide in semiconductors and main-group oxides, and LC-ωPBE's 4 to 5, reaching 5 and 7 with partly filled d shells. CAM-B3LYP was within about 1 eV in alkali halides and alkaline-earth fluorides. The DFT code gives the levels and the moments. Our own scripts find the band edges, taking levels between the k-mesh's points from a like hybrid of shorter range."}, "notes": ["The DFT code calculated the crystal as relaxed in r²SCAN, with no atom moved, in CAM-B3LYP, which has 19% exact exchange at short range and 65% at long range, with parameters fitted to molecules."], "values": {"band_gap_by_CAM-B3LYP_in_eV": 3.99}, "structure": {"cell": {"a": 5.48, "b": 5.568, "c": 7.89}, "sites": [["Pd", "4a", 0, 0, 0], ["S", "8c", 0.1048, 0.1106, 0.4213]], "relaxed_in": "r²SCAN", "starting_structure": "a measured one from the Crystallography Open Database"}, "notes_on_the_results": {"notes": ["Band gap (CAM-B3LYP): 3.99 eV, indirect, from Γ to a point near k = (0.4, 0.46, 0). The least direct gap is 4.81 eV, at a point near k = (0.27, 0.01, 0). r²SCAN's own gap is 0.37 eV, and its least direct gap is 1.20 eV. Here k is in the reciprocal axes of the conventional cell."]}, "run_times": {"this_calculation": ["CAM-B3LYP single point (12 atoms, 64 k-points): 83 s on 16 vCPUs (AMD EPYC).", "The DFT code, double-range-separated hybrid single point with band energies (12 atoms, 64 k-points, bands at 5 k-points): 1.8 min on 16 vCPUs (AMD EPYC).", "Together these used 51 vCPU-minutes."]}}